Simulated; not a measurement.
{"formula": "Ba8Sn4S15", "space_group": "Pca2_1", "property": "a calculation that gave no result", "of": "relaxed structure and ground state", "method": {"name": "r²SCAN", "program": "ABINIT 10.8.3", "in_general": "The crystal is relaxed with density functional theory in ABINIT, a plane-wave PAW code, using r²SCAN, a meta-GGA functional, with spin. DFT starts from a learned potential's guess (PET-MAD or PET-OMat) where that lies near the starting structure, and from the starting structure too where the guess goes far. A few collinear magnetic orders are tried wherever a moment survives, and the relaxation keeps the starting symmetry unless such an order lowers it. All this is at 0 K, for perfectly ordered crystals, without zero-point energy, spin–orbit coupling, a Hubbard U or long-range dispersion forces. ABINIT's PAW files are the JTH set, which was made with PBE."}, "notes": ["Its times may leave out other runs that it had begun."], "structure": {"relaxed_in": null, "starting_structure": "a measured one from the Crystallography Open Database", "before_relaxation": {"space_group": "Pca2_1", "cell": {"a": 28.715, "b": 8.508, "c": 25.367}, "sites": [["Ba", "4a", 0.0126, 0.155, 0], ["Ba", "4a", 0.0182, 0.5545, 0.1428], ["Ba", "4a", 0.0201, 0.0617, 0.3128], ["Ba", "4a", 0.0239, 0.3533, 0.4631], ["Ba", "4a", 0.1069, 0.7438, 0.3759], ["Ba", "4a", 0.1172, 0.7947, 0.7213], ["Ba", "4a", 0.1237, 0.4208, 0.9069], ["Ba", "4a", 0.1281, 0.292, 0.7212], ["Ba", "4a", 0.1313, 0.9082, 0.1941], ["Ba", "4a", 0.1314, 0.9448, 0.5412], ["Ba", "4a", 0.1374, 0.394, 0.2546], ["Ba", "4a", 0.1377, 0.7536, 0.0368], ["Ba", "4a", 0.2237, 0.5648, 0.4554], ["Ba", "4a", 0.225, 0.084, 0.9904], ["Ba", "4a", 0.242, 0.4481, 0.1246], ["Ba", "4a", 0.248, 0.9487, 0.3218], ["Sn", "4a", 0.0038, 0.0591, 0.1528], ["Sn", "4a", 0.0069, 0.5638, 0.306], ["Sn", "4a", 0.1179, 0.3267, 0.0725], ["Sn", "4a", 0.122, 0.9118, 0.8902], ["Sn", "4a", 0.1266, 0.4293, 0.5622], ["Sn", "4a", 0.1437, 0.1656, 0.403], ["Sn", "4a", 0.2374, 0.4333, 0.8101], ["Sn", "4a", 0.2435, 0.9207, 0.6379], ["S", "4a", 0.019, 0.2703, 0.8754], ["S", "4a", 0.0418, 0.0651, 0.7185], ["S", "4a", 0.0433, 0.7652, 0.6038], ["S", "4a", 0.0449, 0.5318, 0.7425], ["S", "4a", 0.049, 0.8962, 0.0959], ["S", "4a", 0.0572, 0.7427, 0.8804], ["S", "4a", 0.0585, 0.493, 0.0175], ["S", "4a", 0.0601, 0.207, 0.201], ["S", "4a", 0.0618, 0.3917, 0.348], ["S", "4a", 0.0639, 0.257, 0.5784], ["S", "4a", 0.0655, 0.0273, 0.4373], ["S", "4a", 0.0646, 0.71, 0.2578], ["S", "4a", 0.1063, 0.6027, 0.4906], ["S", "4a", 0.114, 0.0793, 0.9661], ["S", "4a", 0.1334, 0.5503, 0.1401], ["S", "4a", 0.1372, 0.0476, 0.3097], ["S", "4a", 0.143, 0.0451, 0.8121], ["S", "4a", 0.154, 0.5554, 0.6393], ["S", "4a", 0.1642, 0.5537, 0.7987], ["S", "4a", 0.1698, 0.037, 0.6505], ["S", "4a", 0.1839, 0.4257, 0.015], ["S", "4a", 0.1883, 0.7699, 0.9224], ["S", "4a", 0.1893, 0.9266, 0.4327], ["S", "4a", 0.1919, 0.2851, 0.5299], ["S", "4a", 0.1932, 0.0919, 0.1142], ["S", "4a", 0.199, 0.6047, 0.3312], ["S", "4a", 0.2326, 0.2789, 0.8884], ["S", "4a", 0.235, 0.7611, 0.2101], ["S", "4a", 0.2425, 0.7746, 0.5566], ["S", "4a", 0.2443, 0.267, 0.2382]]}}, "notes_on_the_results": {"notes": ["It was stopped before it finished."]}, "run_times": {"this_calculation": ["The learned potential PET-MAD, first guess at the structure, which DFT may not use (216 atoms): 28 s on 4 vCPUs (Intel Xeon).", "ABINIT, r²SCAN single point, unfinished (216 atoms, 3 k-points, spin-polarised, light settings): 1.8 h on 32 vCPUs (AMD EPYC).", "Together these used 57 vCPU-hours."]}}